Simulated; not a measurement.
{"formula": "ZrNiIn", "space_group": "Pmma", "property": "optical response and colour of a metal", "method": {"name": "r²SCAN", "program": "dft", "known_error": "In our tests on 21 metals, its reflectance near 633 nm missed the measured one by 4 percentage points in the median, but by 19 to 28 in copper, TiN and AuAl₂, and in an earlier test by 38 in VN."}, "notes": ["The spectrum is that of independent particles, without local fields or spin–orbit coupling. The free electrons' damping isn't calculated, but taken as 0.1 eV. The transitions between bands are smeared by 0.1 eV, and their lifetimes, which would smooth peaks and dips, are left out.", "A reflectance is a flat surface's at normal incidence, and the colour is that of its mirror reflection in daylight. They and ε are means over polarisations. The film is free-standing and has that mean ε, and the sunlight is AM1.5G. The sphere is far smaller than the wavelength, and a value for a range is a mean over photon energy.", "The lowest plasmon is taken as the first energy at which ε₁ rises through zero with an ε₂ under 2, or under 5 if that zero is sharp. The strongest peak of energy loss can lie far higher. Over 8 eV ε₁ often grazes zero, so the plasmon can be many eV wide, and another zero could have counted. Its energy hasn't been tested against measurement."], "values": {"unscreened_plasma_energy_of_free_electrons_eV": 2.63, "least_unscreened_plasma_energy_over_polarisations_eV": 1.1, "polarisation_of_plasmon_and_onset": "along b", "lowest_plasmon_eV": 14.5, "interband_onset_eV": null, "reflectance_percent": {"450 nm": 53, "550 nm": 54, "633 nm": 53, "650 nm": 53}, "permittivity_at_633_nm": {"ε1": 7.3, "ε2": 24}, "interband_ε2": {"0.5 eV": 31, "0.75 eV": 36, "1 eV": 28, "1.25 eV": 29, "1.5 eV": 29, "2 eV": 24, "3 eV": 18, "5 eV": 9.5}, "colour_CIELAB": {"L*": 78, "a*": -1, "b*": 0, "C*": 1}, "sunlight_absorbed_by_an_opaque_piece_percent": 45, "daylight_through_a_10_nm_film_percent": 18, "width_of_hyperbolic_range_eV": 0.16, "absorption_of_a_small_sphere_in_water_um2_per_um3": {"400 to 700 nm": 11, "700 to 1350 nm": 3.9}, "mean_interband_ε2_from_800_to_2500_nm": 31}, "structure": {"cell": {"a": 12.683, "b": 3.449, "c": 7.34}, "sites": [["Zr", "2e", 0.25, 0, 0.1636], ["Zr", "4i", 0.0486, 0, 0.7912], ["Ni", "2e", 0.25, 0, 0.5582], ["Ni", "4j", 0.0905, 0.5, 0.0664], ["In", "2f", 0.25, 0.5, 0.8246], ["In", "4j", 0.1135, 0.5, 0.433]], "relaxed_in": "r²SCAN", "starting_structure": "a calculated one from the Alexandria database"}, "ground_state": {"method": "r²SCAN", "program": "dft", "energy_above_hull_meV_per_atom": 0, "magnetic_order": "none"}, "notes_on_the_results": {"notes": ["The free electrons' plasma energy is 2.63 eV (1.4 along a, 4.2 along b and 1.1 along c). The plasmon is given for light polarised along b, where the crystal conducts best. That polarisation's ε₁ first rises through zero at 0.81 eV, but with an ε₂ of 27 that is too damped to count as a plasmon. The lowest zero that is sharp, or has little loss, is the plasmon at 14.50 eV.", "Up to 8 eV, the mean ε₂ of the transitions between bands has a local peak of 37 at 0.7 eV. For light polarised along b, the ε₂ of the transitions between bands is already over 1 at 0.3 eV, the lowest energy that is looked at, so no onset is given. A clear window, in which it stays under 1 just above the plasmon, is looked for only where the plasmon lies under 5 eV.", "At 633 nm, depending on the polarisation, it reflects 52% along a, 54% along b and 53% along c, a contrast of 2 points.", "The absorption of a small sphere of it in water has no strong, clear peak between 0.5 and 5 eV, but rises to 56 μm² per μm³ by 5 eV. The sphere's plasmon needs ε₁ near −3.5 and a small ε₂.", "From 0.3 eV, the lowest energy that is looked at, to 0.46 eV the crystal is hyperbolic: ε₁ is negative for one polarisation and positive for another, and in both larger in size than ε₂. The loss matters least at 0.42 eV, where ε is 44 + 34i along a, −52 + 39i along b and 37 + 42i along c. Its upper end is set by the negative ε₁, and just beyond it ε is −34 + 35i along b."]}, "run_times": {"this_property": ["r²SCAN single point with independent-particle optics (18 atoms, 198 k-points, 99-point k-mesh for the optics, 286 bands, k·p interpolation between the k-points): 78 s on 16 vCPUs (Intel Xeon)."]}}